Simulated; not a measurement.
{"series": "Defects on a site of Co in fcc Co", "what_changes": "the guest", "about": "These values are gathered from the members' own records, and the series may have further members that aren't given here. A pair of members is compared in the methods that have both. The methods disagree on it if two put it in opposite orders, each by more than any stated margin, and it's otherwise too close to tell if one is within that margin. Signs are counted likewise. A percentage is null where the mean size is within the margin. Agreement between methods doesn't show that they're right.", "quantities": [{"quantity": "the relaxation volume, in Å³", "methods_and_checks": ["Plane-wave PAW DFT, from supercells' stresses, with each method on its own lattice. On about 4×4×4 k-points the main method (PBEsol, or RPBE in Fe, Co and Ni) missed 63 measured volumes of solutes and vacancies in elemental metals by just over 25% of their mean size on average, with every clear sign right, which narrowly fails a mark that was set beforehand. It was worst in iron and for both vacancies that were checked, whose contractions came out about twice the measured ones. No compound was checked. The series' departures from straight lines depend on the k-mesh, and are unsure."], "members": [{"member": "Ag on a site of Co", "RPBE": 7.1, "PBEsol": 6.2}, {"member": "Au on a site of Co", "RPBE": 7.6, "PBEsol": 7.0}, {"member": "Be on a site of Co", "RPBE": -3.0, "PBEsol": -2.6}, {"member": "Cd on a site of Co", "RPBE": 8.9, "PBEsol": 7.7}, {"member": "Cr on a site of Co", "RPBE": 0.7, "PBEsol": -0.6}, {"member": "Cu on a site of Co", "RPBE": 1.0, "PBEsol": 0.7}, {"member": "Fe on a site of Co", "RPBE": 1.1, "PBEsol": 0.9}, {"member": "Ga on a site of Co", "RPBE": 2.6, "PBEsol": 2.1}, {"member": "Ge on a site of Co", "RPBE": 2.2, "PBEsol": 1.8}, {"member": "Hf on a site of Co", "RPBE": 9.4, "PBEsol": 8.0}, {"member": "In on a site of Co", "RPBE": 9.4, "PBEsol": 8.2}, {"member": "Ir on a site of Co", "RPBE": 4.5, "PBEsol": 4.9}, {"member": "Li on a site of Co", "RPBE": 0.7, "PBEsol": 0.2}, {"member": "Mg on a site of Co", "RPBE": 5.6, "PBEsol": 4.7}, {"member": "Mn on a site of Co", "RPBE": 2.5, "PBEsol": 1.9}, {"member": "Mo on a site of Co", "RPBE": 4.4, "PBEsol": 2.6}, {"member": "Nb on a site of Co", "RPBE": 6.1, "PBEsol": 5.0}, {"member": "Ni on a site of Co", "RPBE": -0.1, "PBEsol": -0.1}, {"member": "P on a site of Co", "RPBE": -1.5, "PBEsol": -1.5}, {"member": "Pd on a site of Co", "RPBE": 5.2, "PBEsol": 4.8}, {"member": "Pt on a site of Co", "RPBE": 5.7, "PBEsol": 5.5}, {"member": "Re on a site of Co", "RPBE": 4.0, "PBEsol": 1.9}, {"member": "Rh on a site of Co", "RPBE": 4.2, "PBEsol": 4.2}, {"member": "Ru on a site of Co", "RPBE": 3.7, "PBEsol": 4.1}, {"member": "S on a site of Co", "RPBE": 1.0, "PBEsol": 0.4}, {"member": "Sb on a site of Co", "RPBE": 8.5, "PBEsol": 7.6}, {"member": "Sc on a site of Co", "RPBE": 8.4, "PBEsol": 6.9}, {"member": "Si on a site of Co", "RPBE": -0.9, "PBEsol": -0.7}, {"member": "Sn on a site of Co", "RPBE": 9.0, "PBEsol": 8.0}, {"member": "Ta on a site of Co", "RPBE": 6.0, "PBEsol": 5.1}, {"member": "Ti on a site of Co", "RPBE": 3.8, "PBEsol": 2.9}, {"member": "W on a site of Co", "RPBE": 4.0, "PBEsol": 2.9}, {"member": "Y on a site of Co", "RPBE": 14.8, "PBEsol": 12.4}, {"member": "Zn on a site of Co", "RPBE": 2.4, "PBEsol": 1.9}, {"member": "Zr on a site of Co", "RPBE": 10.0, "PBEsol": 8.6}, {"member": "a vacancy of Co", "RPBE": -3.4, "PBEsol": -3.3}, {"member": "vanadium on a site of Co", "RPBE": 1.2, "PBEsol": 0.4}], "agreement": {"margin": 0.7, "PBEsol against RPBE": {"on_each_member's_sign": {"agree": 30, "disagree": 0, "too_close_to_tell": 7}, "on_each_pair's_order": {"agree": 569, "disagree": 0, "too_close_to_tell": 97}, "mean_difference": -0.705, "mean_absolute_difference_as_percent_of_the_mean_size": 16.7, "mean_absolute_difference_in_changes_between_members_as_percent_of_their_mean_size": 17.0}}}]}